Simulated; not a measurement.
{"formula": "Ca2PdAl", "space_group": "R3m", "property": "Bader charges", "method": {"name": "r²SCAN+rVV10, with Bader's analysis of the density", "program": "our DFT code", "known_error": "In our tests on over 100 crystals, our DFT code's and VASP's mean charges of an element differed by 0.01 e in the median, and by about 0.3 e at most, in perchlorates, where our DFT code's match a calculation with all the electrons."}, "notes": ["Sites are numbered by element in the order of the structure's list, and are given only where an element's atoms differ by 0.05 e or more.", "A Bader charge is not an oxidation state: in a salt it's usually smaller, and in an alloy it also counts how the atoms share the space.", "Our own script averages the atoms' charges, and gives any maximum of the density on a bond between two like atoms of a non-metal or metalloid to those atoms.", "Electrons between the atoms, as in an electride, count as an atom's unless the density has a maximum there."], "structure": {"cell": {"a": 4.282, "c": 22.126}, "sites": [["Ca", "3a", 0, 0, 0], ["Ca", "3a", 0, 0, 0.1797], ["Pd", "3a", 0, 0, 0.4222], ["Al", "3a", 0, 0, 0.7569]], "relaxed_in": "r²SCAN+rVV10", "starting_structure": "a calculated one from the Alexandria database"}, "values": {"mean_charges_e": {"Ca": 1.08, "Pd": -2.81, "Al": 0.65}, "charges_of_unlike_sites_e": {"Ca1": 1.04, "Ca2": 1.13}, "mean_basin_volumes_Å3": {"Ca": 25.6, "Pd": 43.6, "Al": 22.3}}, "ground_state": {"method": "r²SCAN+rVV10", "program": "our DFT code", "energy_above_hull_meV_per_atom": 90, "magnetic_order": "none"}, "run_times": {"this_property": ["Our DFT code, r²SCAN+rVV10 single point with Bader charges (4 atoms, 2,048 k-points): 38 s on 4 vCPUs (Intel Xeon)."]}}